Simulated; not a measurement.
{"formula": "GeTe", "space_group": "Fm-3m", "property": "the electronic and static permittivities, Born charges and optical vibrations at Γ", "method": {"name": "the dielectric response, starting from the crystal as relaxed in PBE0", "program": "our DFT code", "as_run": ["Our DFT code calculated the response to a field and the vibrations at Γ by perturbation theory in PBE0, for the relaxed crystal."], "in_general": "Perturbation theory gives the electronic permittivity and, except in most magnets, the Born charges. Where it can't take the ground state's functional, another stands in. Harmonic vibrations give the ions' part. Against measurements, r²SCAN's electronic permittivity was typically 5% off (HSE06's 2%), at worst 31% high or 66% low, and the top frequency 3%. Across 120 crystals, r²SCAN's static permittivity was typically 4% off below 20, and 21% above. Our DFT code gives the electrons' response and force constants. A repeat uses VASP. Our own scripts take slopes where runs give only forces or Berry phases, impose symmetry and sum rules, find the modes, and apply Gonze and Lee's formulas.", "caveats": ["At room temperature the crystal is rhombohedral, so a measurement may be of that form and not of this one."]}, "notes": ["Our DFT code calculated the response to a field and the vibrations at Γ by perturbation theory in PBE0, for the relaxed crystal."], "caution": "Some of these results are doubtful; see the notes after them.", "structure": {"cell": {"a": 5.958}, "sites": [["Ge", "4a", 0, 0, 0], ["Te", "4b", 0.5, 0.5, 0.5]], "relaxed_in": "PBE0", "starting_structure": "a calculated one from the Materials Project"}, "values": {"electronic_permittivity": null, "static_permittivity": null, "refractive_index": null, "birefringence": null, "lowest_optical_vibration_at_Γ_in_cm⁻¹": null, "highest_vibration_at_Γ_without_the_longitudinal_shift_in_cm⁻¹": null, "highest_vibration_at_Γ_with_the_longitudinal_shift_in_cm⁻¹": null}, "notes_on_the_results": {"notes": ["This tool's values are printed only as calculated, and are too unsure to count as results. The response to a field didn't converge with the k-points of our usual mesh, nor with those of a finer one.", "Electronic permittivity ε∞, with the ions held: 49.03. Well below the gap and above the vibrations, the mean gives a refractive index of 7.002.", "Born charges in e, as means over directions: Ge +9.99, Te −9.99.", "The static permittivity is too unsure to count as a result. A vibration at Γ is imaginary, at 131i cm⁻¹, so in PBE0 the crystal would distort, unless zero-point motion or heat holds it. The ions' response holds only at a minimum. Moving the atoms along the vibration at 131i cm⁻¹ would lower the space group to I4mm, R3m or Imm2, or further, depending on how its components are combined. From the electrons and the real vibrations alone, the static permittivity would be 49.0.", "Optical vibrations at Γ, without the longitudinal shift, in cm⁻¹: 131i* (×3). Those marked * are infrared-active. With the field that a long polar wave brings, the highest frequency in any direction is 154 cm⁻¹."], "on_the_method": {"caveats": ["This tool's values are printed only as calculated, and are too unsure to count as results.", "The static permittivity is too unsure to count as a result. A vibration at Γ is imaginary, at 131i cm⁻¹, so in PBE0 the crystal would distort, unless zero-point motion or heat holds it."]}}, "run_times": {"this_calculation": ["Our DFT code, PBE0 DFPT Γ-point phonons with their ground state (2 atoms, 9×9×9 k-mesh): 47 s on 32 vCPUs (AMD EPYC).", "Our DFT code, PBE0 single point (2 atoms, 5×5×5 k-mesh): 6 s on 16 vCPUs (Intel Xeon).", "Our DFT code, PBE0 DFPT permittivity and Born charges with their ground state, 2 runs (2 atoms): 11 s (5×5×5 k-mesh) and 30 s (8×8×8 k-mesh) on 16 vCPUs (AMD EPYC).", "Together these used 38 vCPU-minutes."]}}